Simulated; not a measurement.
{"formula": "Cs5Au4Cl", "space_group": "Immm", "property": "Bader charges", "method": {"name": "r²SCAN, with Bader's analysis of the density", "program": "our DFT code", "known_error": "In our tests on over 100 crystals, our DFT code's and VASP's mean charges of an element differed by 0.01 e in the median, and by about 0.3 e at most, in perchlorates, where our DFT code's match a calculation with all the electrons."}, "notes": ["A Bader charge is not an oxidation state: in a salt it's usually smaller, and in an alloy it also counts how the atoms share the space.", "Our own script averages the atoms' charges, and gives any maximum of the density on a bond between two like atoms of a non-metal or metalloid to those atoms.", "The values leave out spin–orbit coupling.", "The remaining notes are on the crystal's structure and ground state.", "In an intermetallic compound, boride, carbide or silicide of a transition metal, the gap in r²SCAN can be too wide as well as too narrow."], "structure": {"cell": {"a": 5.085, "b": 7.213, "c": 25.62}, "sites": [["Cs", "2a", 0, 0, 0], ["Cs", "4i", 0, 0, 0.2017], ["Cs", "4i", 0, 0, 0.4056], ["Au", "4j", 0.5, 0, 0.1004], ["Au", "4j", 0.5, 0, 0.3029], ["Cl", "2d", 0.5, 0, 0.5]], "relaxed_in": "r²SCAN", "starting_structure": "a calculated one from the Alexandria database"}, "values": {"mean_charges_e": {"Cs": 0.8, "Au": -0.79, "Cl": -0.86}, "mean_basin_volumes_Å3": {"Cs": 41.0, "Au": 52.4, "Cl": 41.9}}, "ground_state": {"method": "r²SCAN", "program": "our DFT code", "energy_above_hull_meV_per_atom": 54, "magnetic_order": "none"}, "notes_on_the_results": {"notes": ["The basins leave out 3% of the cell, where the density is under 0.001 electrons per bohr³."]}, "run_times": {"this_property": ["Our DFT code, r²SCAN single point with Bader charges (10 atoms, 80 k-points): 51 s on 4 vCPUs (Intel Xeon)."]}}